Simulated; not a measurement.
{"formula": "ZnVO3", "space_group": "P-1", "property": "magnetic ground state among collinear orders", "method": {"name": "r²SCAN+U (U = 1 eV on V)", "program": "dft", "known_error": "On oxides and halides with a U in our tests, it told rightly whether a magnet has a net moment or is an antiferromagnet in 158 of 184, missed measured ordered moments by 0.3 μB on average, and gave an order to 10 of 11 that really have none. Its competing phases and elements may have used one too. Put on one zero, their energies agreed within 0.13 meV per atom in nine of ten, but about one magnetic run in fifty ended in another state."}, "notes": ["The moments are spins alone, and a site's is that within a sphere whose radius is about 0.4 of its atom's shortest bond.", "A label such as O1 counts that element's sites, in the structure's order.", "A U can give moments to a compound with one d electron that really has none, as it does the metal SrVO₃, and VO₂, whose ions really pair.", "With a U, an order of the d orbitals can distort a crystal far more than it really does."], "caution": "Some of these results are doubtful; see the notes after them.", "values": {"magnetic_order": "ferromagnetic", "kind_of_order_is_decided_in_this_method": false, "net_moment_μB_per_formula_unit": 1.0, "magnetisation_T": 0.22, "site_moments_μB": {"V": 0.78, "O1": -0.06}, "list_of_orders": [{"order": "parallel spins", "energy_meV_per_magnetic_atom": 0}, {"order": "spins opposed in none of the V–V pairs at 2.91 Å, none at 2.96 Å, all at 3.01 Å and none at 4.27 Å", "energy_meV_per_magnetic_atom": 0.8}, {"order": "spins opposed in none of the V–V pairs at 2.91 Å, none at 2.96 Å, none at 3.01 Å and all at 4.27 Å", "energy_meV_per_magnetic_atom": 2.5}, {"order": "spins opposed in none of the V–V pairs at 2.91 Å, none at 2.96 Å, all at 3.01 Å and all at 4.27 Å", "energy_meV_per_magnetic_atom": 3.6}, {"order": "spins opposed in all of the V–V pairs at 2.91 Å, none at 2.96 Å, all at 3.01 Å and none at 4.27 Å", "energy_meV_per_magnetic_atom": 5.5}]}, "structure": {"cell": {"a": 4.925, "b": 5.081, "c": 5.422, "alpha": 96.04, "beta": 113.23, "gamma": 117.38}, "sites": [["Zn", "2i", 0.2326, 0.1368, 0.3906], ["V", "2i", 0.3058, 0.6642, 0.9563], ["O", "2i", 0.1335, 0.4384, 0.2168], ["O", "2i", 0.242, 0.2747, 0.754], ["O", "2i", 0.4864, 0.0783, 0.2212]], "relaxed_in": "r²SCAN+U (U = 1 eV on V)", "starting_structure": "a calculated one from the Open Quantum Materials Database"}, "ground_state": {"method": "r²SCAN+U", "program": "dft", "energy_above_hull_meV_per_atom": 16}, "notes_on_the_results": {"notes": ["By their coarse meshes of k-points, the list's energies can be several meV off.", "The crystal's relaxation began in space group R-3 with 10 atoms in the primitive cell, and didn't keep that symmetry.", "Another structure of this formula, one built by analogy with a form of MgVO₃, in space group Cmcm, lies 11 meV per atom below the crystal.", "The magnetic order is undecided, since the lowest states are too close to rank with confidence. The values are for one of them.", "This is the lowest state found from 18 collinear starts. The list's distances and energies, per V, are from rougher runs with fewer k-points, on the structure relaxed from parallel spins. In the rougher runs, an opposed order at +0.8 meV per V has a gap in r²SCAN+U that is 0.25 eV wider than parallel spins'. The list leaves out further states, from +3.8 up.", "The electrons with a U may settle in several states, and this is the lowest that a search found in this cell. The orbitals with a U have less symmetry than the starting structure, and the atoms were free to follow. A run that starts from free atoms' orbitals, with high parallel spins, ends instead in a metal. That lies 26 meV per atom above the lowest state that a search of the orbitals finds, with both on a starting guess that a learned potential had relaxed and DFT hadn't."]}}